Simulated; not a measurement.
{"formula": "Ni13Ga3Ge6", "space_group": "P3_121", "property": "relaxed structure and formation energy", "method": {"name": "r²SCAN", "program": "dft", "known_error": "On alloys and other crystals with few anions or none in our tests, it missed measured formation enthalpies by 0.05 eV per atom and volumes by 1.5% on average. Its competing phases and elements may have used any of our builds. Put on one zero, their energies agreed within 0.13 meV per atom in nine of ten, but about one magnetic run in fifty ended in another state."}, "notes": ["A learned potential took the relaxation's first steps, and DFT finished it. No distortion of lower symmetry was looked for, except any that an order of spins or orbitals brings, so the crystal may be unstable against one.", "The hull is built from a list of measured and predicted phases of these elements, in the same method. Most of those were relaxed by a learned potential and then loosely by DFT, which in a few left the potential's cell as it was.", "In our tests the cohesive energies of 22 transition metals missed by 0.4 eV per atom on average, and a compound carries its elements' errors in proportion.", "The states at the Fermi level are averaged over about 0.1 eV.", "A label such as Ni1 counts that element's sites, in the structure's order.", "The formation energy is relative to ferromagnetic fcc Ni, α-Ga and diamond Ge.", "Our list of phases has no other structure of this formula, so none was compared."], "structure": {"cell": {"a": 7.816, "c": 14.949}, "sites": [["Ni", "3a", 0.0063, 0, "1/3"], ["Ni", "3a", 0.4933, 0, "1/3"], ["Ni", "3b", 0.9984, 0, "5/6"], ["Ni", "6c", 0.0033, 0.4963, 0.8341], ["Ni", "6c", 0.0029, 0.5051, 0.3311], ["Ni", "6c", 0.1596, 0.8188, 0.24], ["Ni", "6c", 0.1659, 0.3403, 0.2493], ["Ni", "6c", 0.3219, 0.6638, 0.0869], ["Ga", "3b", 0.4892, 0, "5/6"], ["Ga", "6c", 0.1142, 0.8071, 0.7468], ["Ge", "6c", 0.1161, 0.3081, 0.4104], ["Ge", "6c", 0.1669, 0.8334, 0.4139], ["Ge", "6c", 0.3081, 0.6163, 0.9222]], "relaxed_in": "r²SCAN", "before_relaxation": {"source": "a calculated one from the Materials Project", "space_group": "P3_121", "cell": {"a": 7.895, "c": 15.111}, "sites": [["Ni", "3a", 0.0083, 0, "1/3"], ["Ni", "3a", 0.4918, 0, "1/3"], ["Ni", "3b", 0.9982, 0, "5/6"], ["Ni", "6c", 0.0022, 0.4968, 0.8337], ["Ni", "6c", 0.0033, 0.5056, 0.3316], ["Ni", "6c", 0.1593, 0.8183, 0.2403], ["Ni", "6c", 0.1648, 0.3407, 0.249], ["Ni", "6c", 0.3204, 0.6626, 0.0871], ["Ga", "3b", 0.49, 0, "5/6"], ["Ga", "6c", 0.1114, 0.8059, 0.7466], ["Ge", "6c", 0.1137, 0.3071, 0.4105], ["Ge", "6c", 0.1667, 0.8329, 0.4145], ["Ge", "6c", 0.3063, 0.6132, 0.9223]]}}, "values": {"formation_energy_eV_per_atom": -0.302, "energy_above_hull_meV_per_atom": 4, "cohesive_energy_eV_per_atom": 4.5, "band_gap_eV": 0.0, "states_at_fermi_level_per_eV_per_atom": 0.42, "unenhanced_sommerfeld_coefficient_mJ_per_K2_per_mol_of_atoms": 0.98, "density_g_per_cm3": 8.87, "volume_Å3_per_atom": 11.98, "magnetic_order": "none", "dimensions_of_bonding": 3, "is_polar": false, "nearest_neighbours_Å": {"Ni–Ge": 2.31, "Ni–Ga": 2.45}, "neighbours": {"Ni1 and Ni2": "4 Ge at 2.41 to 2.52 Å, 2 Ga at 2.46 Å and 6 Ni at 2.49 to 2.66 Å", "Ni3": "2 Ga at 2.48 Å, 4 Ge (2 at 2.49 and 2 at 2.60 Å) and 6 Ni (2 at 2.49, 2 at 2.54 and 2 at 2.62 Å)", "Ni4": "5 Ge at 2.46 to 2.63 Å, 1 Ga at 2.50 Å and 6 Ni at 2.50 to 2.59 Å", "Ni5": "5 Ge at 2.43 to 2.82 Å, 2 Ga at 2.46 and 2.89 Å and 6 Ni at 2.52 to 2.62 Å", "Ni6": "5 Ge at 2.36 to 2.60 Å, 1 Ga at 2.49 Å and 5 Ni (1 at 2.52, 2 at 2.54 and 2 at 2.66 Å)", "Ni7": "3 Ge (1 at 2.31, 1 at 2.40 and 1 at 2.43 Å), 3 Ga (2 at 2.46 and 1 at 2.56 Å) and 5 Ni at 2.53 to 2.63 Å", "Ni8": "4 Ge at 2.33 to 2.55 Å, 2 Ga at 2.45 and 2.49 Å and 5 Ni at 2.54 to 2.66 Å", "Ga1": "8 Ni (4 at 2.46 and 4 at 2.49 Å), 2 Ga at 2.85 Å and 4 Ge (2 at 2.92 and 2 at 2.99 Å)", "Ga2": "8 Ni (7 at 2.45 to 2.56 and 1 at 2.89 Å) and 2 Ga at 2.85 Å", "Ge1": "9 Ni (8 at 2.40 to 2.49 and 1 at 2.82 Å)", "Ge2": "10 Ni at 2.31 to 2.63 Å", "Ge3": "9 Ni at 2.40 to 2.81 Å and 1 Ga at 2.92 Å"}, "shortest_distances_of_other_pairs_Å": {"Ge–Ge": 3.24}, "lowest_mixture_of_other_formulas": [{"formula": "Ni3Ge2", "space_group": "Pnma", "share_of_atoms": 0.682, "formation_energy_eV_per_atom": -0.271, "structure_is_by_analogy": true}, {"formula": "Ni13Ga9", "space_group": "C2/m", "share_of_atoms": 0.25, "formation_energy_eV_per_atom": -0.376, "structure_is_from": "the Materials Project"}, {"formula": "NiGa", "space_group": "P6/mmm", "share_of_atoms": 0.068, "formation_energy_eV_per_atom": -0.402, "structure_is_by_analogy": true}], "energy_above_that_mixture_meV_per_atom": 4}, "measured": ["Measured: density 8.74 g/cm³ (X-ray density, X-ray diffraction)."], "notes_on_the_results": {"notes": ["The NiGa in the mixture lies 41 meV per atom below a measured form, which is in space group Pm-3m (COD 1523760).", "The relaxed crystal is itself among the listed phases, one from the Materials Project, and the Materials Project or the COD lists a sample in its space group.", "No lower state came from starting with parallel or opposed spins."]}, "run_times": {"relaxation_and_ground_state": ["The learned potential PET-OMat, first guess at the structure, which DFT may not use (66 atoms): 7 s on 4 vCPUs (Intel Xeon).", "r²SCAN single point, 4 runs (66 atoms): from 96 s (72 k-points, light settings) to 8.9 min (75 k-points, spin-polarised, light settings) on 4 vCPUs, summing to 21 min.", "r²SCAN single point, 7 runs (light settings): from 97 s (66 atoms, 75 k-points) to 12 min (66 atoms, 75 k-points, spin-polarised) on 16 vCPUs, summing to 40 min.", "r²SCAN single point, 2 runs (66 atoms): 6 s (75 k-points, spin-polarised, light settings) and 7 s (196 k-points) on one H100 GPU.", "r²SCAN relaxation (66 atoms, 75 k-points, 5 steps): 2.9 min on 16 vCPUs (Intel Xeon).", "r²SCAN single point with band energies (66 atoms, 75 k-points, bands at 68 k-points): 9 s on one H100 GPU.", "Together these used 13 vCPU-hours and 22 s of an H100."]}}